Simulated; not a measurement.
{"formula": "NbV3O10", "space_group": "P-4m2", "property": "electronic permittivity and Born charges", "method": {"name": "HSE06 perturbation theory, with the ions held, on the structure from r²SCAN+rVV10", "program": "dft", "known_error": "In our tests of HSE06 on 19 crystals without moments, the electronic permittivity was typically 2% from the measured one, and at worst 35% too low."}, "notes": ["The indices and the reflectance, at normal incidence, hold well below the gap and above the vibrations, and the polarisability is by Clausius and Mossotti's relation. A single permittivity is a mean over directions, and the single index and the reflectance follow from the mean electronic permittivity. The principal indices are listed lowest first, and the birefringence is their spread.", "Tensors have x along a and y in the plane of a and b, and a Born tensor is that of the atom at its site's listed position, with a row for each direction of the field. An element's sites are numbered in the structure's order.", "The remaining notes are on the crystal's structure and ground state.", "The gap in r²SCAN+rVV10 is typically 20 to 30% too narrow, by our tests."], "caution": "Some of these results are doubtful; see the notes after them.", "values": {"electronic_permittivity": 4.78, "refractive_index": 2.19, "principal_refractive_indices": [1.809, 2.352, 2.352], "birefringence": 0.543, "reflectance_below_the_gap": 0.139, "electronic_polarisability_Å3_per_formula_unit": 23.9, "electronic_permittivity_tensor": [[5.53, 0, 0], [0, 5.53, 0], [0, 0, 3.27]], "born_charges_e": [{"site": "Nb", "mean": 5.62, "tensor": [[6.77, 0, 0], [0, 6.77, 0], [0, 0, 3.32]]}, {"site": "V1", "mean": 5.39, "tensor": [[6.73, 0, 0], [0, 6.73, 0], [0, 0, 2.71]]}, {"site": "V2", "mean": 6.65, "tensor": [[8.78, 0, 0], [0, 7.67, 0], [0, 0, 3.5]]}, {"site": "O1", "mean": -1.37, "tensor": [[-0.91, 0, 0], [0, -0.76, 0], [0, 0, -2.44]]}, {"site": "O2", "mean": -2.67, "tensor": [[-5.77, 0, 1.01], [0, -1.15, 0], [0.08, 0, -1.1]]}, {"site": "O3", "mean": -2.72, "tensor": [[-6.27, 0, 1.33], [0, -0.94, 0], [0.43, 0, -0.94]]}]}, "structure": {"cell": {"a": 6.606, "c": 4.111}, "sites": [["Nb", "1a", 0, 0, 0], ["V", "1b", 0.5, 0.5, 0], ["V", "2g", 0, 0.5, 0.1527], ["O", "2g", 0, 0.5, 0.7663], ["O", "4j", 0.2278, 0, 0.7417], ["O", "4k", 0.2836, 0.5, 0.2299]], "relaxed_in": "r²SCAN+rVV10", "starting_structure": "a calculated one from the Materials Project"}, "ground_state": {"method": "r²SCAN+rVV10", "program": "dft", "energy_above_hull_meV_per_atom": 98, "magnetic_order": "none"}, "notes_on_the_results": {"notes": ["The structure's stability wasn't tested in HSE06. In r²SCAN+rVV10 a vibration at Γ is imaginary, at 50i cm⁻¹."]}, "run_times": {"this_property": ["HSE06 single point (14 atoms, 24 k-points): 11 s on 16 vCPUs (AMD EPYC).", "HSE06 DFPT permittivity and Born charges with their ground state (14 atoms, 24 k-points, further k-points of its own for the field's response): 48 s on 16 vCPUs (AMD EPYC).", "Together these used 16 vCPU-minutes."]}}